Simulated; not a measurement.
{"formula": "Sc3Co4Al", "space_group": "Pmmm", "property": "Bader charges", "method": {"name": "r²SCAN, with Bader's analysis of the density", "program": "our DFT code", "known_error": "In our tests on over 100 crystals, our DFT code's and VASP's mean charges of an element differed by 0.01 e in the median, and by about 0.3 e at most, in perchlorates, where our DFT code's match a calculation with all the electrons."}, "notes": ["Sites are numbered by element in the order of the structure's list, and are given only where an element's atoms differ by 0.05 e or more.", "A Bader charge is not an oxidation state: in a salt it's usually smaller, and in an alloy it also counts how the atoms share the space.", "Our own script averages the atoms' charges, and gives any maximum of the density on a bond between two like atoms of a non-metal or metalloid to those atoms.", "Electrons between the atoms, as in an electride, count as an atom's unless the density has a maximum there.", "The remaining notes are on the crystal's structure and ground state.", "r²SCAN puts the magnetic metals Cr, Fe and Co too low in energy beside many of their compounds, so one that has been made can seem unstable, most of all where that element is among its competing phases.", "r²SCAN can give a metal moments that are too large, or that the real one lacks, and can choose the wrong order."], "caution": "The crystal's structure or ground state is in some doubt; see the notes after the results.", "values": {"mean_charges_e": {"Sc": 1.42, "Co": -1.4, "Al": 1.33}, "charges_of_unlike_sites_e": {"Co1": -1.41, "Co2": -1.29, "Co3": -1.44}, "mean_basin_volumes_Å3": {"Sc": 10.3, "Co": 18.9, "Al": 8.8}}, "structure": {"cell": {"a": 3.028, "b": 4.347, "c": 8.746}, "sites": [["Sc", "1a", 0, 0, 0], ["Sc", "2r", 0, 0.5, 0.2582], ["Co", "1f", 0.5, 0.5, 0], ["Co", "1h", 0.5, 0.5, 0.5], ["Co", "2s", 0.5, 0, 0.2646], ["Al", "1c", 0, 0, 0.5]], "relaxed_in": "r²SCAN", "starting_structure": "a calculated one from the Alexandria database"}, "ground_state": {"method": "r²SCAN", "program": "our DFT code", "energy_above_hull_meV_per_atom": 49, "magnetic_order": "antiferromagnetic"}, "notes_on_the_results": {"notes": ["The remaining notes are on the crystal's structure and ground state.", "Against the structure on which the magnetic orders were first compared, the lowest one's relaxation strains the crystal by up to 2.9%."]}, "run_times": {"this_property": ["Our DFT code, r²SCAN single point with Bader charges (16 atoms, 400 k-points, spin-polarised): 93 s on 16 vCPUs (AMD EPYC)."]}}